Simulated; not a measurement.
{"formula": "Cu2CdSiSe2S2", "space_group": "C2", "property": "Seebeck coefficient against doping and temperature", "of": {"carriers": "electrons"}, "method": {"name": "Boltzmann equation at a constant relaxation time, on r²SCAN's bands with spin–orbit coupling", "program": "The DFT code and BoltzTraP2 26.3.1"}, "notes": ["BoltzTraP2 interpolated the bands from 413 k-points that symmetry leaves distinct, and misses further points near the edges by about 2 meV.", "Each mass is that of one parabolic band with as many electrons and the same conductivity or Seebeck coefficient.", "The values without an axis are for grains of all orientations side by side. In so low a symmetry the axes are the conductivity's principal ones, which are found anew at each doping and temperature.", "While one sign of carrier conducts, the coefficient depends on how the relaxation time changes with energy, and not on its length. The second set of values has scattering in proportion to the density of states, which in doped crystals missed measurements by more, nearly always falling short, and sometimes had the wrong sign.", "Doping only moves the Fermi level in the static crystal's bands, which is crude at 10²¹ per cm³. Phonon drag and polarons are left out, and whether the crystal can be so doped or so heated isn't calculated.", "The remaining notes are on the crystal's structure and ground state.", "r²SCAN puts Cu's and Ag's filled d levels too high, so such a compound's gap is typically 0.6 to 1.1 eV too narrow, and can close."], "caution": "Some of these results are doubtful; see the notes after them.", "structure": {"cell": {"a": 11.878, "b": 5.59, "c": 5.598, "beta": 117.18}, "sites": [["Cu", "4c", 0.2504, 0, 0.2791], ["Cd", "2a", 0, 0.4972, 0], ["Si", "2b", 0, 0.018, 0.5], ["Se", "4c", 0.1342, 0.7866, 0.8546], ["S", "4c", 0.1269, 0.2277, 0.4059]], "relaxed_in": "r²SCAN", "starting_structure": "a calculated one from the Open Quantum Materials Database"}, "values": {"net_doping_per_cm3": [1e+18, 1e+19, 1e+20, 1e+21], "seebeck_coefficient_microvolt_per_K": {"300 K": [-265, -102, -29, null], "600 K": [-358, -175, -59, null], "900 K": [-415, -228, -94, null]}, "seebeck_coefficient_with_scattering_by_density_of_states_microvolt_per_K": {"300 K": [-213, -63, -6, null], "600 K": [-299, -120, -14, null], "900 K": [-351, -164, -25, null]}, "seebeck_coefficient_by_axis_microvolt_per_K": {"best conducting": {"300 K": [-265, -102, -29, null], "600 K": [-357, -174, -60, null], "900 K": [-415, -228, -97, null]}, "second": {"300 K": [-266, -103, -29, null], "600 K": [-359, -176, -60, null], "900 K": [-417, -230, -96, null]}, "third": {"300 K": [-265, -102, -28, null], "600 K": [-357, -174, -56, null], "900 K": [-414, -226, -87, null]}}, "conductivity_over_relaxation_time_1e18_per_ohm_m_s": {"300 K": [0.16, 1.5, 10, null], "600 K": [0.14, 1.4, 10, null], "900 K": [0.13, 1.3, 9.6, null]}, "conductivity_over_relaxation_time_by_axis_1e18_per_ohm_m_s": {"best conducting": {"300 K": [0.17, 1.5, 11, null], "600 K": [0.15, 1.4, 11, null], "900 K": [0.14, 1.3, 10, null]}, "second": {"300 K": [0.16, 1.5, 11, null], "600 K": [0.15, 1.4, 11, null], "900 K": [0.14, 1.3, 10, null]}, "third": {"300 K": [0.15, 1.4, 9.2, null], "600 K": [0.13, 1.3, 9.0, null], "900 K": [0.12, 1.1, 8.5, null]}}, "undoped_seebeck_coefficient_microvolt_per_K": {"600 K": -632, "900 K": -419}, "undoped_seebeck_coefficient_with_scattering_by_density_of_states_microvolt_per_K": {"600 K": -870, "900 K": -560}, "undoped_seebeck_coefficient_by_axis_microvolt_per_K": {"best conducting": {"600 K": -595, "900 K": -409}, "second": {"600 K": -618, "900 K": -405}, "third": {"600 K": -694, "900 K": -447}}, "undoped_conductivity_over_relaxation_time_1e18_per_ohm_m_s": {"600 K": 0.0002, "900 K": 0.013}, "undoped_conductivity_over_relaxation_time_by_axis_1e18_per_ohm_m_s": {"best conducting": {"600 K": 0.00021, "900 K": 0.013}, "second": {"600 K": 0.00021, "900 K": 0.013}, "third": {"600 K": 0.00018, "900 K": 0.011}}, "undoped_carriers_of_each_sign_per_cm3": {"600 K": 1200000000000000.0, "900 K": 8.4e+16}, "fermi_level_above_the_conduction_band_bottom_eV": {"300 K": [-0.01, 0.09, 0.37, null], "600 K": [-0.08, 0.06, 0.35, null], "900 K": [-0.18, 0.02, 0.33, null]}, "conductivity_mass_in_electron_masses": {"300 K": [0.18, 0.19, 0.27, null], "600 K": [0.2, 0.21, 0.28, null], "900 K": [0.22, 0.22, 0.29, null]}, "seebeck_mass_in_electron_masses": {"300 K": [0.17, 0.17, 0.21, null], "600 K": [0.17, 0.18, 0.22, null], "900 K": [0.18, 0.19, 0.24, null]}, "highest_power_factor_over_relaxation_time_1e10_W_per_m_K2_s": {"300 K": 1.6, "600 K": 4.3, "900 K": 12}, "doping_at_that_power_factor_per_cm3": {"300 K": 6e+18, "600 K": 2e+19, "900 K": 2e+20}, "seebeck_coefficient_at_that_power_factor_microvolt_per_K": {"300 K": -132, "600 K": -136, "900 K": -82}, "with_a_coefficient_of_at_least_100_microvolt_per_K": {"highest_power_factor_over_relaxation_time_1e10_W_per_m_K2_s": {"900 K": 8.3}, "doping_at_that_power_factor_per_cm3": {"900 K": 8e+19}, "seebeck_coefficient_at_that_power_factor_microvolt_per_K": {"900 K": -100}}, "gap_of_these_bands_eV": 1.06}, "ground_state": {"method": "r²SCAN", "program": "dft", "energy_above_hull_meV_per_atom": 12, "magnetic_order": "none"}, "notes_on_the_results": {"notes": ["The bands have a gap of 1.06 eV, against a gap of 1.07 eV without spin–orbit coupling.", "Within 0.3 eV of their bottom, the conduction bands have minima at Γ (one valley).", "The undoped values hang on the gap, and the coefficient above all on the assumption that electrons and holes have the same relaxation time. At 600 and 900 K they hold only for a perfect crystal, since a real one's defects can outnumber so few carriers. At 600 K the coefficient can be tens of μV/K off, since the sums count no state over 18 kT from the Fermi level. At 300 K the gap is too wide for the sums to give them.", "A null Seebeck coefficient at one doping is where the Fermi level would lie over 0.5 eV beyond the gap, which wasn't calculated.", "The highest power factor is sought among the dopings of 10¹⁷ to 10²¹ per cm³ that give the coefficient the carriers' own sign, and leave the Fermi level within 0.5 eV of the gap. At 900 K it is still rising at one of those limits. At 900 K its coefficient is under 100 μV/K in size, so the carriers' own conduction of heat would leave a poor thermoelectric."], "on_the_method": {"known_error": "In our only tests with gaps over 1 eV in r²SCAN, on three oxides and TiCoSb, whose gaps reach 2.2 eV, it fell short of all 14 measured coefficients, typically by a third."}}, "run_times": {"this_property": ["r²SCAN+SOC single point with band energies, 4 runs (8 atoms, 60 k-points): from 12 s (bands at 5 k-points) to 57 s (bands at 142 k-points) on 16 vCPUs (AMD EPYC), summing to 2.6 min.", "BoltzTraP2, band interpolation and Boltzmann transport (8 atoms, 14 bands, 413 irreducible k-points): 26 s on 4 vCPUs (AMD EPYC).", "BoltzTraP2, band interpolation and search for valleys (8 atoms, 14 bands, 413 irreducible k-points): 25 s on 4 vCPUs (AMD EPYC).", "Together these used 45 vCPU-minutes."]}}